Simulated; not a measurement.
{"series": "The ions of WCl₃₋ₙ(NH2)ₙ, in the gas", "what_changes": "the number of Cl ligands that NH2 replaces, n", "about": "These values are gathered from the members' own records, and the series may have further members that aren't given here. A pair of members is compared in the methods that have both. The methods disagree on it if two put it in opposite orders, each by more than any stated margin, and it's otherwise too close to tell if one is within that margin. Signs are counted likewise. A percentage is null where the mean size is within the margin. Agreement between methods doesn't show that they're right.", "quantities": [{"quantity": "the vertical ionisation energy, in eV", "methods_and_checks": ["Single points in PySCF, in a triple-zeta basis with diffuse functions (quadruple zeta for CCSD(T)), on ωB97X-D3(BJ) structures, with a shared spin–orbit shift and, unless the value is vertical, zero-point energy. A member may never have been made. The check that follows covers only the members that are marked as within it. On 24 measured vertical ionisation energies of transition metals' compounds (d⁰ and d¹⁰ halides and oxides, metallocenes and two carbonyls), ωB97M-V is off by a mean of 0.22 eV (2.3%), which passes the limit of 5% that was set beforehand, as do its trends."], "members": [{"member": "WCl3", "ωB97M-V": 8.54, "PBE0-D3(BJ)": 8.47, "r²SCAN-D4": 8.28, "B2GP-PLYP-D3(BJ)": 8.34, "CCSD(T)": 8.43}, {"member": "WCl2(NH2)", "ωB97M-V": 8.03, "PBE0-D3(BJ)": 7.98, "r²SCAN-D4": 7.81, "B2GP-PLYP-D3(BJ)": 7.87, "CCSD(T)": 7.95}, {"member": "W(NH2)3", "ωB97M-V": 7.33, "PBE0-D3(BJ)": 7.37, "r²SCAN-D4": 7.28, "B2GP-PLYP-D3(BJ)": 7.28, "CCSD(T)": 7.4}], "agreement": {"margin": 0.05, "all methods": {"on_each_member's_sign": {"agree": 3, "disagree": 0}, "on_each_pair's_order": {"agree": 3, "disagree": 0}}, "PBE0-D3(BJ) against ωB97M-V": {"on_each_member's_sign": {"agree": 3, "disagree": 0}, "on_each_pair's_order": {"agree": 3, "disagree": 0}, "mean_difference": -0.0267, "mean_absolute_difference_as_percent_of_the_mean_size": 0.7, "mean_absolute_difference_in_changes_between_members_as_percent_of_their_mean_size": 9.1}, "r²SCAN-D4 against ωB97M-V": {"on_each_member's_sign": {"agree": 3, "disagree": 0}, "on_each_pair's_order": {"agree": 3, "disagree": 0}, "mean_difference": -0.177, "mean_absolute_difference_as_percent_of_the_mean_size": 2.2, "mean_absolute_difference_in_changes_between_members_as_percent_of_their_mean_size": 17.4}, "B2GP-PLYP-D3(BJ) against ωB97M-V": {"on_each_member's_sign": {"agree": 3, "disagree": 0}, "on_each_pair's_order": {"agree": 3, "disagree": 0}, "mean_difference": -0.137, "mean_absolute_difference_as_percent_of_the_mean_size": 1.7, "mean_absolute_difference_in_changes_between_members_as_percent_of_their_mean_size": 12.4}, "CCSD(T) against ωB97M-V": {"on_each_member's_sign": {"agree": 3, "disagree": 0}, "on_each_pair's_order": {"agree": 3, "disagree": 0}, "mean_difference": -0.04, "mean_absolute_difference_as_percent_of_the_mean_size": 1.1, "mean_absolute_difference_in_changes_between_members_as_percent_of_their_mean_size": 14.9}}}, {"quantity": "the adiabatic ionisation energy, in eV", "methods_and_checks": ["Single points in PySCF, in a triple-zeta basis with diffuse functions (quadruple zeta for CCSD(T)), on ωB97X-D3(BJ) structures, with a shared spin–orbit shift and, unless the value is vertical, zero-point energy. A member may never have been made. Each ion has the lowest form that any start reached. Other isomers weren't searched for, and may lie lower. The check that follows covers only the members that are marked as within it. On 23 measured adiabatic ionisation energies of transition metals' compounds (small oxides, carbonyls, Cp compounds and three monofluorides), ωB97M-V is off by a mean of 0.22 eV (2.9%), which passes the limit of 5% that was set beforehand, as do its trends."], "members": [{"member": "WCl3", "note": "The singlet of WCl3⁺ lies too close to its triplet to be sure of its spin.", "ωB97M-V": 8.31, "PBE0-D3(BJ)": 8.22, "r²SCAN-D4": 8.07, "B2GP-PLYP-D3(BJ)": 8.13, "CCSD(T)": 8.25}, {"member": "WCl2(NH2)", "note": "The singlet of WCl2(NH2)⁺ lies too close to its triplet to be sure of its spin.", "ωB97M-V": 7.7, "PBE0-D3(BJ)": 7.65, "r²SCAN-D4": 7.51, "B2GP-PLYP-D3(BJ)": 7.58, "CCSD(T)": 7.69}, {"member": "W(NH2)3", "note": "The singlet of W(NH2)3⁺ lies too close to its triplet to be sure of its spin.", "ωB97M-V": 6.24, "PBE0-D3(BJ)": 6.2, "r²SCAN-D4": 6.06, "B2GP-PLYP-D3(BJ)": 6.15, "CCSD(T)": 6.28}], "agreement": {"margin": 0.05, "all methods": {"on_each_member's_sign": {"agree": 3, "disagree": 0}, "on_each_pair's_order": {"agree": 3, "disagree": 0}}, "PBE0-D3(BJ) against ωB97M-V": {"on_each_member's_sign": {"agree": 3, "disagree": 0}, "on_each_pair's_order": {"agree": 3, "disagree": 0}, "mean_difference": -0.06, "mean_absolute_difference_as_percent_of_the_mean_size": 0.8, "mean_absolute_difference_in_changes_between_members_as_percent_of_their_mean_size": 2.4}, "r²SCAN-D4 against ωB97M-V": {"on_each_member's_sign": {"agree": 3, "disagree": 0}, "on_each_pair's_order": {"agree": 3, "disagree": 0}, "mean_difference": -0.203, "mean_absolute_difference_as_percent_of_the_mean_size": 2.7, "mean_absolute_difference_in_changes_between_members_as_percent_of_their_mean_size": 2.9}, "B2GP-PLYP-D3(BJ) against ωB97M-V": {"on_each_member's_sign": {"agree": 3, "disagree": 0}, "on_each_pair's_order": {"agree": 3, "disagree": 0}, "mean_difference": -0.13, "mean_absolute_difference_as_percent_of_the_mean_size": 1.8, "mean_absolute_difference_in_changes_between_members_as_percent_of_their_mean_size": 4.3}, "CCSD(T) against ωB97M-V": {"on_each_member's_sign": {"agree": 3, "disagree": 0}, "on_each_pair's_order": {"agree": 3, "disagree": 0}, "mean_difference": -0.01, "mean_absolute_difference_as_percent_of_the_mean_size": 0.5, "mean_absolute_difference_in_changes_between_members_as_percent_of_their_mean_size": 4.8}}}, {"quantity": "the adiabatic electron affinity, in eV", "methods_and_checks": ["Single points in PySCF, in a triple-zeta basis with diffuse functions (quadruple zeta for CCSD(T)), on ωB97X-D3(BJ) structures, with a shared spin–orbit shift and, unless the value is vertical, zero-point energy. A member may never have been made. Each ion has the lowest form that any start reached. Other isomers weren't searched for, and may lie lower. The check that follows covers only the members that are marked as within it. On 36 measured adiabatic electron affinities of transition metals' compounds (mostly oxides and carbonyls, with only two halides), ωB97M-V is off by a mean of 0.20 eV (9.8%), which passes the limit of 12% that was set beforehand, as do its trends."], "members": [{"member": "WCl3", "ωB97M-V": 1.84, "PBE0-D3(BJ)": 1.79, "r²SCAN-D4": 1.73, "B2GP-PLYP-D3(BJ)": 1.74, "CCSD(T)": 1.85}, {"member": "WCl2(NH2)", "note": "The methods disagree on the spin of WCl2(NH2)⁻: the quintet is lower in PBE0-D3(BJ), by up to 0.06 eV. The relaxed WCl2(NH2)⁻ is taken as the triplet in every method.", "ωB97M-V": 1.03, "PBE0-D3(BJ)": 0.88, "r²SCAN-D4": 0.91, "B2GP-PLYP-D3(BJ)": 1.08, "CCSD(T)": 1.13}, {"member": "W(NH2)3", "note": "In the reference determinant of CCSD(T), W(NH2)3⁻ is a mixture of spins (⟨S²⟩ is 2.36, against 2.00 for a pure triplet), which makes CCSD(T) and B2GP-PLYP-D3(BJ) less sure.", "ωB97M-V": 0.32, "PBE0-D3(BJ)": 0.25, "r²SCAN-D4": 0.31, "B2GP-PLYP-D3(BJ)": 0.24, "CCSD(T)": 0.49}], "agreement": {"margin": 0.05, "all methods": {"on_each_member's_sign": {"agree": 3, "disagree": 0}, "on_each_pair's_order": {"agree": 3, "disagree": 0}}, "PBE0-D3(BJ) against ωB97M-V": {"on_each_member's_sign": {"agree": 3, "disagree": 0}, "on_each_pair's_order": {"agree": 3, "disagree": 0}, "mean_difference": -0.09, "mean_absolute_difference_as_percent_of_the_mean_size": 8.5, "mean_absolute_difference_in_changes_between_members_as_percent_of_their_mean_size": 6.6}, "r²SCAN-D4 against ωB97M-V": {"on_each_member's_sign": {"agree": 3, "disagree": 0}, "on_each_pair's_order": {"agree": 3, "disagree": 0}, "mean_difference": -0.08, "mean_absolute_difference_as_percent_of_the_mean_size": 7.5, "mean_absolute_difference_in_changes_between_members_as_percent_of_their_mean_size": 7.2}, "B2GP-PLYP-D3(BJ) against ωB97M-V": {"on_each_member's_sign": {"agree": 3, "disagree": 0}, "on_each_pair's_order": {"agree": 3, "disagree": 0}, "mean_difference": -0.0433, "mean_absolute_difference_as_percent_of_the_mean_size": 7.2, "mean_absolute_difference_in_changes_between_members_as_percent_of_their_mean_size": 9.9}, "CCSD(T) against ωB97M-V": {"on_each_member's_sign": {"agree": 3, "disagree": 0}, "on_each_pair's_order": {"agree": 3, "disagree": 0}, "mean_difference": 0.0933, "mean_absolute_difference_as_percent_of_the_mean_size": 8.8, "mean_absolute_difference_in_changes_between_members_as_percent_of_their_mean_size": 10.5}}}, {"quantity": "the peak of the total cross section for ionisation by electrons, in Å²", "methods_and_checks": ["The binary-encounter-Bethe (BEB) model, on PySCF's Hartree–Fock orbitals with its threshold moved to DFT's ionisation energy, or on G₀W₀'s levels from ωB97X-D3(BJ). Both have core potentials beyond Ne. On 1 measured peak cross section of a transition metal's compound, BEB on Hartree–Fock's levels is off by 0.30 Å² (2.0%), but that is too few to judge."], "members": [{"member": "WCl3", "BEB on Hartree–Fock's levels": 13.7, "BEB on G₀W₀'s levels": 15.6}, {"member": "WCl2(NH2)", "BEB on Hartree–Fock's levels": 13.5, "BEB on G₀W₀'s levels": 15.7}, {"member": "W(NH2)3", "BEB on Hartree–Fock's levels": 13.9, "BEB on G₀W₀'s levels": 15.9}], "agreement": {"BEB on G₀W₀'s levels against BEB on Hartree–Fock's levels": {"on_each_member's_sign": {"agree": 3, "disagree": 0}, "on_each_pair's_order": {"agree": 2, "disagree": 1}, "mean_difference": 2.03, "mean_absolute_difference_as_percent_of_the_mean_size": 14.8, "mean_absolute_difference_in_changes_between_members_as_percent_of_their_mean_size": 75.0}}}, {"quantity": "the mean static electronic polarisability, in Å³", "methods_and_checks": ["ωB97M-V without its VV10 term, in PySCF, with all electrons in x2c-TZVPPall and diffuse functions. The polarisability is the electronic part alone, from the dipole in small static fields. The check that follows covers only the members that are marked as within it. On 16 measured polarisabilities (of hydrides, halides, three metallocenes and OsO4), ωB97M-V is off by a mean of 0.31 Å³ (3.6%), which passes the limit of 6% that was set beforehand, as do its trends."], "members": [{"member": "WCl3", "ωB97M-V": 12.3}, {"member": "WCl2(NH2)", "ωB97M-V": 11.9}, {"member": "W(NH2)3", "ωB97M-V": 11.2}]}]}